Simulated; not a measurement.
{"formula": "La2NiB10", "space_group": "Pbam", "property": "electric field gradients and quadrupole couplings", "method": {"name": "r²SCAN", "program": "our DFT code", "known_error": "In our tests on 74 crystals, 83 quadrupole couplings of various elements lay typically 10% from the measured ones, and within 25% four times in five, though small ones can be far off."}, "notes": ["The gradients are for atoms at rest. Vzz is the tensor's principal value of largest size. A coupling is the size of eQVzz/h, for the isotope's tabulated quadrupole moment Q (Stone, IAEA, INDC(NDS)-0833, 2021). A site's number counts its element's sites in the structure's order.", "The gradient at Ni is less sure than the known error says. In our repeats of gradients over 0.3 × 10²¹ V/m² that passed our other checks, our DFT code's and VASP's sizes differed by over a quarter at 17 of 48 sites of Ni and 12 of 44 of Ir, against 4% of all others."], "caution": "Some of these results are doubtful; see the notes after them.", "values": {"sites": {"La": {"Vzz_1e21_V_per_m2": 2.9, "asymmetry": 0.26, "isotope": "139La", "quadrupole_coupling_size_MHz": 14.4, "highest_NQR_line_MHz": 3.07}, "Ni": {"Vzz_1e21_V_per_m2": -5.16, "asymmetry": 0.83, "isotope": "61Ni", "quadrupole_coupling_size_MHz": 20.2, "highest_NQR_line_MHz": 11.2}, "B1": {"Vzz_1e21_V_per_m2": -0.82, "asymmetry": 0.53, "Vzz_axis": "towards a neighbouring B", "isotope": "11B", "quadrupole_coupling_size_MHz": 0.801, "highest_NQR_line_MHz": 0.419}, "B2": {"Vzz_1e21_V_per_m2": -0.78, "asymmetry": 0.73, "Vzz_axis": "towards a neighbouring B", "isotope": "11B", "quadrupole_coupling_size_MHz": 0.768, "highest_NQR_line_MHz": 0.417}, "B3": {"Vzz_1e21_V_per_m2": -0.84, "asymmetry": 0.09, "Vzz_axis": "towards a neighbouring B", "isotope": "11B", "quadrupole_coupling_size_MHz": 0.822, "highest_NQR_line_MHz": 0.412}, "B4": {"Vzz_1e21_V_per_m2": -0.94, "asymmetry": 0.36, "Vzz_axis": "along c (towards a neighbouring B)", "isotope": "11B", "quadrupole_coupling_size_MHz": 0.922, "highest_NQR_line_MHz": 0.471}}}, "structure": {"cell": {"a": 5.679, "b": 11.301, "c": 4.225}, "sites": [["La", "4g", 0.1903, 0.3633, 0], ["Ni", "2b", 0, 0, 0.5], ["B", "4h", 0.0349, 0.1873, 0.5], ["B", "4h", 0.1269, 0.5417, 0.5], ["B", "4h", 0.1571, 0.6973, 0.5], ["B", "8i", 0.2008, 0.1136, 0.2012]], "relaxed_in": "r²SCAN", "starting_structure": "a calculated one from the Alexandria database"}, "ground_state": {"method": "r²SCAN", "program": "our DFT code", "energy_above_hull_meV_per_atom": 0, "magnetic_order": "none"}, "notes_on_the_results": {"notes": ["By Löwdin's projections, B1's p orbital along the axis of Vzz holds 0.89 electrons, and the two across it 0.83 each on average; B3's p orbital along the axis of Vzz holds 0.90 electrons, and the two across it 0.78 each on average; B4's p orbital along the axis of Vzz holds 0.90 electrons, and the two across it 0.82 each on average. These counts move charge from anions to cations, so they compare only between sites with like neighbours, and to about 0.03 electron. In our tests an imbalance of under 0.2 electron followed the gradient poorly.", "At La and Ni, a coarser mesh of k-points may change the gradient by up to a quarter, or by 0.04 × 10²¹ V/m² where it is small.", "Where the asymmetry is near 1, Vzz's sign and axis say little."]}, "run_times": {"this_property": ["Our DFT code, r²SCAN single point with electric field gradients, 2 runs (26 atoms): 8 s (192 k-points) and 13 s (378 k-points) on 16 vCPUs (AMD EPYC).", "Our DFT code, r²SCAN single point (26 atoms, 324 k-points): 19 s on 16 vCPUs (AMD EPYC).", "Together these used 11 vCPU-minutes."]}}